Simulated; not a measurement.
{"formula": "Sr2GeTe4", "space_group": "P2_1/m", "property": "relaxed structure and formation energy", "method": {"name": "r²SCAN+rVV10", "program": "dft", "known_error": "On compounds with a large volume per atom in our tests, it missed measured formation enthalpies by 0.06 eV per atom and volumes by 1.7% on average. Its competing phases and elements may have used one too. Put on one zero, their energies agreed within 0.13 meV per atom in nine of ten, but about one magnetic run in fifty ended in another state."}, "notes": ["The values with spin–orbit coupling rest on a further run, with no atom moved. All the others leave it out.", "The hull is built from a list of measured and predicted phases of these elements, in the same method. Most of those were relaxed by a learned potential and then loosely by DFT, which in a few left the potential's cell as it was.", "A label such as Sr1 counts that element's sites, in the structure's order.", "The formation energy is relative to fcc Sr (ferromagnetic in r²SCAN+rVV10, unlike the real metal; the moments lower that metal by about 8 meV per Sr atom), diamond Ge and trigonal Te."], "caution": "Some of these results are doubtful; see the notes after them.", "structure": {"cell": {"a": 7.56, "b": 7.584, "c": 8.889, "beta": 107.17}, "sites": [["Sr", "2e", 0.2446, 0.25, 0.0644], ["Sr", "2e", 0.235, 0.25, 0.5556], ["Ge", "2e", 0.769, 0.25, 0.1909], ["Te", "2e", 0.5938, 0.25, 0.4004], ["Te", "2e", 0.5863, 0.25, 0.8956], ["Te", "4f", 0, 0.0083, 0.7506]], "relaxed_in": "r²SCAN+rVV10", "before_relaxation": {"source": "a guess, made by putting other elements into a known structure and scaling its cell", "space_group": "P2_1/m", "cell": {"a": 7.527, "b": 7.518, "c": 9.212, "beta": 108.08}, "sites": [["Sr", "2e", 0.2218, 0.25, 0.0533], ["Sr", "2e", 0.2646, 0.25, 0.5667], ["Ge", "2e", 0.7723, 0.25, 0.1992], ["Te", "2e", 0.5808, 0.25, 0.3737], ["Te", "2e", 0.5976, 0.25, 0.9246], ["Te", "4f", 0.0084, 0.0026, 0.7411]]}}, "values": {"formation_energy_eV_per_atom": -1.113, "energy_above_hull_meV_per_atom": 73, "cohesive_energy_eV_per_atom": 3.68, "band_gap_eV": 0.5, "gap_is_direct": false, "least_direct_gap_eV": 0.66, "density_g_per_cm3": 5.17, "volume_Å3_per_atom": 34.78, "magnetic_order": "none", "formation_energy_with_spin_orbit_eV_per_atom": -1.108, "band_gap_with_spin_orbit_eV": 0.4, "least_direct_gap_with_spin_orbit_eV": 0.56, "dimensions_of_bonding": 3, "is_polar": false, "nearest_neighbours_Å": {"Ge–Te": 2.57, "Sr–Te": 3.35}, "neighbours": {"Sr1": "8 Te (6 at 3.35 to 3.43 and 2 at 3.98 Å) and 1 Ge at 3.79 Å [1 more Te at 4.76 Å]", "Sr2": "8 Te (6 at 3.37 to 3.40 and 2 at 3.99 Å) [1 more Te at 4.63 Å]", "Ge": "4 Te (2 at 2.57 and 2 at 2.58 Å) [GeTe₄ tetrahedron, angles 99 to 120°]", "Te1": "1 Ge at 2.58 Å and 4 Sr (1 at 3.35, 1 at 3.39 and 2 at 3.99 Å)", "Te2": "1 Ge at 2.58 Å and 4 Sr (1 at 3.35, 1 at 3.38 and 2 at 3.98 Å)", "Te3": "1 Ge at 2.57 Å and 4 Sr at 3.37 to 3.43 Å"}, "lowest_mixture_of_other_formulas": [{"formula": "SrTe", "space_group": "Fm-3m", "share_of_atoms": 0.571, "formation_energy_eV_per_atom": -2.04, "structure_is_from": "the Materials Project"}, {"formula": "GeTe", "space_group": "R-3m", "share_of_atoms": 0.286, "formation_energy_eV_per_atom": -0.069, "structure_is_from": "Alexandria"}, {"formula": "Te", "share_of_atoms": 0.143}], "energy_above_that_mixture_meV_per_atom": 73}, "notes_on_the_results": {"notes": ["DFT reaches this structure both by itself and after a learned potential has taken the relaxation's first steps. No distortion of lower symmetry was looked for, except any that an order of spins or orbitals brings, so the crystal may be unstable against one.", "With a gap as narrow as this crystal's, r²SCAN+rVV10 can put the wrong valley lowest, as it does in Ge.", "Through its 8 Te, Sr1 shares faces with 2 Sr, edges with 6 Sr and 4 Ge, and corners with 6 Sr. Through its 8 Te, Sr2 shares faces with 2 Sr, edges with 6 Sr and 3 Ge, and corners with 6 Sr and 2 Ge. Through its 4 Te, Ge shares edges with 7 Sr, and corners with 2 Sr.", "Another structure of this formula, one built by analogy with a form of Sr₂GeSe₄, in space group Ama2, lies 39 meV per atom below the crystal. That structure has a formation energy of −1.151 eV per atom and 35.3 Å³ per atom, and is listed with 14 atoms in its primitive cell. On its own mesh of k-points, that structure's gap is 0.8 eV in r²SCAN+rVV10 (a full calculation, which looks between those k-points, may find it up to 1 eV narrower, or closed).", "The relaxed crystal is itself among the listed phases, one built by analogy with a form of Sr₂GeS₄.", "No moments survive from a start with parallel spins.", "The band gap is indirect, from Γ to the zone-boundary point k = (0.5, 0, 0). The least direct gap lies at a point near k = (0.06, 0, 0.03). Here k is in the reciprocal axes of the conventional cell.", "In r²SCAN+rVV10, a gap as narrow as this crystal's is often half the real one, or less."]}, "run_times": {"relaxation_and_ground_state": ["The learned potential PET-MAD, first guess at the structure, which DFT may not use (14 atoms): 16 s on 4 vCPUs (Intel Xeon).", "r²SCAN+rVV10 single point, 3 runs (14 atoms): from 9 s (3×3×3 k-mesh, spin-polarised) to 12 s (80 k-points) on 16 vCPUs (AMD EPYC), summing to 31 s.", "r²SCAN+rVV10 single point (14 atoms, 24 k-points): 23 s on 4 vCPUs (AMD EPYC).", "r²SCAN+rVV10 relaxation, 3 runs (14 atoms): from 8 s (3×3×3 k-mesh, 2 steps) to 15 s (18 k-points, 6 steps) on 16 vCPUs (AMD EPYC), summing to 37 s.", "r²SCAN+rVV10 single point with band energies, 3 runs (14 atoms, 48 k-points): from 13 s (bands at 27 k-points) to 26 s (bands at 114 k-points) on 16 vCPUs (AMD EPYC), summing to 55 s.", "r²SCAN+rVV10+SOC single point with band energies (14 atoms, 24 k-points, bands at 15 k-points): 33 s on 16 vCPUs (AMD EPYC).", "Together these used 44 vCPU-minutes."]}}